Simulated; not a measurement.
{"formula": "Al2Se3", "space_group": "Cc", "property": "point defect", "of": {"defect": "Ti on Al's site", "site": ["Al", "4a", 0, 0.0657, 0]}, "method": {"name": "DD-RSH-CAM supercell at one k-point, with the atoms held where r²SCAN left them after a search in PBEsol, and corrected for its size", "program": "VASP 6.6.1, with our DFT code for the band gap and the permittivities, and pydefect 0.10.1 for the correction", "known_error": "Only four levels of V to Ni in semiconductors were checked, which were 0.5 eV from measured ones on average and up to 1.2."}, "notes": ["Each charge's spin was chosen at a k-point that splits degenerate levels, and in PBEsol unless another came close there, so a higher one may be the true one. Only the nearest neighbours are listed, so longer bonds may be left out.", "The remaining notes are on the crystal's structure and ground state.", "The gap in r²SCAN is typically 20 to 30% too narrow, by our tests."], "caution": "Some of these results are doubtful; see the notes after them.", "structure": {"cell": {"a": 11.824, "b": 6.78, "c": 7.392, "beta": 121.09}, "sites": [["Al", "4a", 0, 0.0657, 0], ["Al", "4a", 0.1589, 0.4035, 0.4879], ["Se", "4a", 0.0292, 0.4139, 0.1035], ["Se", "4a", 0.2021, 0.0889, 0.6288], ["Se", "4a", 0.3628, 0.4112, 0.1152]], "relaxed_in": "r²SCAN", "starting_structure": "a measured one from the Crystallography Open Database"}, "values": {"host_band_gap_eV": 3.49, "stable_charges": [1, 0, -1], "transition_levels": [{"charges": "+1/0", "above_valence_band_eV": 0.18, "below_conduction_band_eV": 3.31}, {"charges": "0/-1", "above_valence_band_eV": 2.25, "below_conduction_band_eV": 1.25}]}, "ground_state": {"method": "r²SCAN", "program": "our DFT code", "energy_above_hull_meV_per_atom": 0, "magnetic_order": "none"}, "notes_on_the_results": {"notes": ["Charges from +1 to −3 were calculated, in a supercell of 50 atoms whose images lie 10.2 Å apart. There, at one mean-value k-point, away from Γ, VASP relaxed 26 defect structures with PBEsol, and then, with r²SCAN, the best at each charge that the defect held. A relaxation stops, often at its first step in the second functional, once it is predicted to gain under 4 meV more in the first or 8 meV in the second, and that gain is counted. One that runs out of steps may have up to 50 meV left. The size correction (after Kumagai and Oba) uses a static permittivity of 7.2 to 10.3 by axis. Of two sites it is on the one that is lowest at a charge of +1, by 0.31 eV in PBEsol. Its other charges were started only there, and on another site its levels may differ.", "VASP then ran DD-RSH-CAM on five of the defect's structures and on the perfect cell, with the atoms held. Those are the states that were stable in r²SCAN or might become so, with any other spin that lay lowest in PBEsol but that neither of the two could hold, and the hybrid hasn't tested any other charge. The valence-band top is the perfect cell's highest level, moved by r²SCAN's step from its k-point to the true top, and the gap of 3.5 eV is DD-RSH-CAM's by our DFT code. DD-RSH-CAM's share of exact exchange falls from 100% at short range to 19% at long range, which is the inverse of the crystal's electronic permittivity, and is half way between at 0.4 Å.", "As the Fermi level rises through the gap, the defect's charge goes from +1 to 0, then −1. (+1/0) lies 0.18 eV above the valence-band top and 3.31 eV below the conduction-band bottom. (0/−1) lies 2.25 eV above the valence-band top and 1.25 eV below the conduction-band bottom.", "Counting from the valence-band top, the study from r²SCAN's energies, in HSE06's gap of 2.9 eV, has (+1/0) at 0.78 eV; (0/−1) at 2.17 eV. That puts (+1/0) 2.11 eV and (0/−1) 0.72 eV below HSE06's conduction-band bottom.", "At a charge of +1, it has 5 Se at 2.34 to 2.76 Å, where Al had 4 Se at 2.32 to 2.45 Å, and lies 0.5 Å off the site. At a charge of 0, with one unpaired electron and 92% of the atoms' spin on one Ti, it has 5 Se at 2.40 to 2.79 Å, where Al had 4 Se at 2.32 to 2.45 Å, and lies 0.6 Å off the site. At a charge of −1, with two unpaired electrons and 96% of the atoms' spin on one Ti, it has 5 Se at 2.52 to 2.93 Å, where Al had 4 Se at 2.32 to 2.45 Å, and lies 0.5 Å off the site.", "In DD-RSH-CAM some of the charge is in a band at a charge of −2, so that state is left out.", "At a charge of −1 and −2 at least one starting structure didn't settle, or rearranged the whole cell, and is left out. Where Ti has a partly filled d or f shell, its levels are less sure, since its structures and spins come from semilocal functionals, and a hybrid too can misplace such a shell."]}, "run_times": {"this_property": ["Our DFT code, r²SCAN DFPT permittivity and Born charges with their ground state (10 atoms, 60 k-points, further k-points of its own for the field's response): 26 s on 16 vCPUs (AMD EPYC).", "Our DFT code, RPA@r²SCAN dielectric matrix at one q-point with its ground state (10 atoms, 4 k-points, 1,058 empty bands, 150 eV screening cutoff): 30 s on 16 vCPUs (AMD EPYC).", "Our DFT code, DD-RSH-CAM single point (10 atoms, 36 k-points): 71 s on 16 vCPUs (AMD EPYC).", "Our DFT code, DD-RSH-CAM's screened stand-in single point with band energies (10 atoms, 36 k-points, bands at 5 k-points): 2.0 min on 16 vCPUs (AMD EPYC).", "Our DFT code, r²SCAN single point (10 atoms, 36 k-points): 8 s on 4 vCPUs (AMD EPYC).", "Our DFT code, HSE06 single point with band energies (10 atoms, 36 k-points, bands at 5 k-points): 94 s on 16 vCPUs (AMD EPYC).", "Our DFT code, r²SCAN single point with band energies (10 atoms, 75 k-points, bands at 4 k-points): 13 s on 4 vCPUs (AMD EPYC).", "Our DFT code, r²SCAN DFPT Γ-point phonons, permittivity and Born charges with their ground state (10 atoms, 60 k-points, further k-points of its own for the field's response): 46 s on 16 vCPUs (AMD EPYC).", "pydefect, finite-size charge corrections, 32 runs: 2 to 3 s each on 4 vCPUs (AMD EPYC), summing to 79 s.", "Its runs, timed or not, include those on the perfect crystal, and the semilocal search for the defect's structures."]}}